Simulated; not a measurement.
{"formula": "MgCrV3S8", "space_group": "R3m", "property": "magnetocrystalline anisotropy and orbital moments", "method": {"name": "r²SCAN with spin–orbit coupling, in the projected form, by second variation, summed by tetrahedra, without the spins' canting", "program": "dft", "known_error": "On 20 ferromagnetic metals in our tests, given their measured structures and orders, it had the measured easy direction for 16 and the anisotropy constant within a factor of two for 10, but another order can reverse its sign. r²SCAN has no unique form for spins that can tilt. On 60 random magnets with small cells, in the DFT code but with smearing, older PAW data and coarser k-meshes, the spin–orbit part in its multicollinear form, which we trust less, differed from the projected form's by a median of 21%, and had the other sign for 6."}, "notes": ["The anisotropy is for 0 K, and includes the dipolar energy. We haven't tested the orbital moments against measurements.", "An element's sites are numbered as they come in the structure.", "The remaining notes are on the crystal's structure and ground state.", "Without a U, r²SCAN can turn an insulating sulfide or selenide with moments into a metal, as r²SCAN did GaV₄S₈ in our tests, though most such metals had no gap in HSE06 either.", "r²SCAN can give a metal moments that are too large, or that the real one lacks, and can choose the wrong order."], "caution": "The crystal's structure or ground state is in some doubt; see the notes after the results.", "values": {"anisotropy_constant_MJ_per_m3": -0.057, "anisotropy_energy_meV_per_magnetic_atom": -0.021, "easy_plane_at_right_angles_to": "c", "direction_is_clear_of_the_k_point_error": true, "field_that_turns_it_out_of_the_plane_T": 0.42, "spin_magnetisation_T": 0.34, "orbital_moments_μB": {"spins along c": {"Cr": -0.018, "V": -0.017, "S3": 0.002}, "spins along a": {"Cr": -0.017, "V": -0.021, "S3": 0.002}}}, "structure": {"cell": {"a": 6.945, "c": 17.455}, "sites": [["Mg", "3a", 0, 0, 0], ["Cr", "3a", 0, 0, 0.3707], ["V", "9b", 0.1861, 0.8139, 0.1995], ["S", "3a", 0, 0, 0.1355], ["S", "3a", 0, 0, 0.6194], ["S", "9b", 0.1621, 0.8379, 0.454], ["S", "9b", 0.1826, 0.8174, 0.9466]], "relaxed_in": "r²SCAN", "starting_structure": "a calculated one from the Materials Project"}, "ground_state": {"method": "r²SCAN", "program": "dft", "energy_above_hull_meV_per_atom": 39, "magnetic_order": "ferromagnetic", "kind_of_order_is_decided_in_this_method": false}, "notes_on_the_results": {"notes": ["Spin–orbit coupling is added to the collinear state by second variation. In r²SCAN the spin moments within atomic spheres are Cr 2.75, V 1.33, S1 −0.07, S2 −0.09, S3 −0.12, S4 −0.09 μB. The magnetic atoms are taken to be those of Cr and V.", "The spins lie in the plane at right angles to c. Along c they cost 0.0215 meV per magnetic atom more, so K = −0.057 MJ/m³, to within about 0.007 from the k-points and how they are summed.", "In meV per magnetic atom, the energy along a less that along c is made of −0.0272 from spin–orbit coupling in second variation with smearing, +0.0011 from removing the smearing and +0.0046 from the dipolar fields between the atoms (without a sample's shape). Half the change in each element's spin–orbit energy is Mg +0.0001, Cr −0.0026, V −0.0163, S −0.0080. That splits what two elements cause together equally between them, and would add up to the first part if second order were exact.", "Orbital moments are means over a site's atoms, projected on orthogonalised (Löwdin) atomic orbitals, in second variation, and positive where parallel to the atom's spin.", "As a magnet it has no easy axis, and so no magnetic hardness.", "The dipolar part is summed over the spin density of the run without spin–orbit coupling. It leaves out each atom's field on itself, taking an atom to be all the points that lie nearest to it. With touching spheres as the atoms, it would be +0.0041 meV per magnetic atom, in place of +0.0046.", "In its projected form, r²SCAN sees the spin density only along the direction that is being tested, so a tilt of the spins away from that direction has no exchange field. Symmetry lets the spins cant when they lie along some of these directions. The projected form leaves out the energy of that canting, which can exceed the whole anisotropy, and reverse its sign.", "The finest k-mesh has 1,568 points. The directions' energies are summed on it by tetrahedra, which have no smearing but converge more slowly with the k-mesh. The density, the spin and orbital moments and the elements' shares have a Gaussian smearing of 0.1 eV. The PAW data and the cutoff, of 528 eV, are the defaults of the DFT code.", "The remaining notes are on the crystal's structure and ground state.", "The magnetic order is undecided, since the lowest states are too close to rank with confidence."]}, "run_times": {"this_property": ["r²SCAN single point (13 atoms, 196 k-points, spin-polarised): 64 s on 4 vCPUs (Intel Xeon).", "NumPy and SciPy, dipolar sum over the spin density: 17 s on 4 vCPUs (Intel Xeon).", "r²SCAN single point with force-theorem magnetic anisotropy, continued from the converged state (13 atoms, 196 k-points, 1,568-point k-mesh for the non-self-consistent bands, spin-polarised): 8.4 min on 4 vCPUs (Intel Xeon).", "Together these used 39 vCPU-minutes."]}}